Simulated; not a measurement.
{"formula": "CsMgH3", "space_group": "R-3m", "property": "point defect", "of": {"defect": "Sc on Mg's site", "site": ["Mg", "6c", 0, 0, 0.3791]}, "method": {"name": "r²SCAN supercell at one k-point, searched from several starting structures in PBEsol, corrected for its size, and set against HSE06's band edges", "program": "VASP 6.6.1, with our DFT code for the band edges and the permittivity, and pydefect 0.10.1 for the correction"}, "notes": ["Where Sc has a partly filled d or f shell, its levels are less sure, since r²SCAN misplaces such a shell.", "The remaining notes are on the crystal's structure and ground state.", "The measured crystal that matches it was made under high pressure, and may be only metastable at normal pressure.", "The gap in r²SCAN is typically 20 to 30% too narrow, by our tests."], "caution": "Some of these results are doubtful; see the notes after them.", "structure": {"cell": {"a": 6.232, "c": 22.249}, "sites": [["Cs", "3a", 0, 0, 0], ["Cs", "6c", 0, 0, 0.2132], ["Mg", "3b", 0, 0, 0.5], ["Mg", "6c", 0, 0, 0.3791], ["H", "9e", 0.5, 0, 0], ["H", "18h", 0.1362, 0.8638, 0.5591]], "relaxed_in": "r²SCAN", "starting_structure": "a measured one, of the deuterated compound, from the Crystallography Open Database"}, "values": {"host_band_gap_eV": 3.67, "stable_charges": [1, 0], "transition_levels": [{"charges": "+1/0", "above_valence_band_eV": 2.8, "below_conduction_band_eV": 0.88}], "formation_energy_with_fermi_level_at_valence_band_top_eV": {"+1": -1.32, "0": 1.48, "-1": 5.76}, "formation_energy_with_fermi_level_in_mid_gap_eV": 0.52, "growth_for_these_energies": {"chemical_potentials_from_elements_at_0_K_eV": {"Sc": -1.43, "Mg": 0.0}, "in_equilibrium_with": ["elemental Mg", "solid Cs₄Mg₃H₁₀ from the Materials Project", "solid ScH₂ from the Materials Project"]}, "unpaired_electrons": {"+1": 0, "0": 1}, "capture_of_a_carrier": {"charge_before": 0, "captures": "hole", "zero_phonon_line_eV": 2.8, "relaxation_energy_eV": 0.67, "mean_phonon_energy_meV": 135, "huang_rhys_factor": null, "classical_barrier_to_nonradiative_capture_eV": 1.7, "emission_peak_if_radiative_eV": 2.13, "emission_width_at_300_K_eV": 0.71}}, "ground_state": {"method": "r²SCAN", "program": "our DFT code", "energy_above_hull_meV_per_atom": 0, "magnetic_order": "none"}, "notes_on_the_results": {"notes": ["Charges from +1 to −3 were calculated, in a supercell of 60 atoms whose images lie 10.3 Å apart. There, at one mean-value k-point, away from Γ, VASP relaxed 25 defect structures with PBEsol, and then, with r²SCAN, the best at each charge that the defect held. A relaxation stops, often at its first step in the second functional, once it is predicted to gain under 4 meV more in the first or 8 meV in the second, and that gain is counted. One that runs out of steps may have up to 50 meV left. The size correction (after Kumagai and Oba) uses a static permittivity of 7.9. Of two sites it is on the one that is lowest at a charge of +1, by 0.21 eV in PBEsol. Its other charges were started only there, and on another site its levels may differ.", "Aligned by the mean electrostatic potential, HSE06's valence-band top lies 0.41 eV below r²SCAN's, and its conduction-band bottom 0.02 eV above r²SCAN's, whose gap is 3.25 eV with the supercell's settings. Unless it is said below, a deep level stays put while those edges move, so its depth changes by that edge's shift.", "At a charge of +1, it has 6 H at 1.96 to 2.04 Å, where Mg had 6 H at 2.01 to 2.07 Å. At a charge of 0, with one unpaired electron and 89% of the atoms' spin on one Sc, it has 6 H at 2.06 to 2.14 Å, where Mg had 6 H at 2.01 to 2.07 Å.", "By these energies the crystal can't form from H₂ at 1000 K and 1 bar (−0.71 eV for H), so the growth that needs the least of that gas is taken, whether or not it is the best.", "At a charge of 0 the defect can capture a hole from the valence-band top, which frees 2.80 eV. The atoms then move, by 1.8 amu^½ Å in mass-weighted distance, and give 0.67 eV to phonons, so the emission peaks at 2.13 eV. Of that relaxation, 0.33 eV is the correction for the cell's size, mostly for the ions' polarisation beyond it. The motion and its forces are only those within the cell. By the forces that set off that motion, the phonons' mean energy is 135 meV, and so the Huang–Rhys factor is 5.0. That makes the band 0.71 eV wide at half its height in the cold, and 0.71 eV at 300 K. The two states' parabolas cross 1.7 eV up, which is the classical barrier to capture without light. Any error in HSE06's gap passes into these energies. Stiff modes rule the phonons' mean energy, and far softer ones the atoms' motion, so that Huang–Rhys factor can't be trusted. The hole is taken from its band's edge, though by this method it first traps itself in this crystal, by 0.42 eV, which would lower the zero-phonon line by as much. In our tests in GaN, this method's emission peaks were 0.15 to 0.9 eV too low.", "With the Fermi level at the valence-band top, the formation energy is 10.37 eV at a charge of −2 and 15.34 eV at −3. By these runs those charges are never stable, and in a larger cell the defect may not keep them.", "With the Fermi level less than 1.32 eV above the valence-band top its energy is below zero, so it would form until it had pushed the Fermi level back.", "Only the nearest neighbours are listed, so longer bonds may be left out. HSE06 often makes so wide a gap too narrow, by a few tenths of an eV or, in the widest, by over 2 eV, so levels may lie further from one edge or both than is given, and one just inside the true gap may be missed. The edges' error also passes into the formation energies of charged states, and of those with a shallow or localised carrier.", "Another form of this crystal is 3 meV per atom lower, so this one may be unstable to a distortion that this supercell can't hold."], "on_the_method": {"known_error": "Twenty donors' levels were 0.15 eV from measured ones on average, but the seven deeper than 0.1 eV were 0.4 off and the worst 1.4; formation energies were 0.5 eV off for Schottky and Frenkel pairs, nearly all in halides, and a like calculation of neutral oxygen vacancies was 0.8 eV off."}}, "run_times": {"this_property": ["Our DFT code, r²SCAN single point (15 atoms, 49 k-points): 6 s on 4 vCPUs (Intel Xeon).", "Our DFT code, HSE06 single point with band energies (15 atoms, 25 k-points, bands at 2 k-points): 21 s on 16 vCPUs (AMD EPYC).", "Our DFT code, r²SCAN single point with band energies (15 atoms, 108 k-points, bands at 4 k-points): 10 s on 4 vCPUs (Intel Xeon).", "Our DFT code, r²SCAN DFPT Γ-point phonons, permittivity and Born charges with their ground state (15 atoms, 49 k-points, further k-points of its own for the field's response): 17 s on 16 vCPUs (AMD EPYC).", "pydefect, finite-size charge corrections, 29 runs: 2 to 4 s each on 4 vCPUs (Intel Xeon), summing to 73 s.", "Its runs, timed or not, include those on the perfect crystal, and any on an element, but not those behind its hull of competing phases."]}}